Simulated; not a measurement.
{"formula": "Sr2Cu(SeO3)2Cl2", "space_group": "P2_1/c", "property": "band gap", "method": {"name": "HSE06, without phonons or spin–orbit coupling", "program": "dft", "known_error": "In our tests on nine magnetic oxides of copper, HSE06's gap was always wider than the measured one, by 1.4 eV on average."}, "notes": ["Whether the gap is direct is judged in the zone of the magnetic cell, which is twice as large as the crystal's primitive cell and folds its bands.", "Excitations within a partly filled d shell can absorb light far below this gap.", "The remaining notes are on the crystal's structure and ground state.", "r²SCAN binds monovalent Cu in oxides too weakly against divalent Cu and the metal, by about 0.1 eV for each Cu atom in our test against measurement. So it makes Cu₂O unstable against CuO and Cu, though the real one is stable. r²SCAN binds monovalent Cu in halides too weakly against divalent Cu and the metal, by 0.3 to 0.5 eV for each Cu atom in our tests against measurement. So it makes the real CuCl, CuBr and CuI unstable, and halides with less Cu too stable.", "r²SCAN can choose the wrong magnetic order, or give one to a crystal that really has none."], "structure": {"cell": {"a": 5.236, "b": 6.554, "c": 13.296, "beta": 111.76}, "sites": [["Sr", "4e", 0.2867, 0.2217, 0.7691], ["Cu", "2a", 0, 0, 0], ["Se", "4e", 0.4223, 0.7508, 0.928], ["Cl", "4e", 0.0807, 0.6423, 0.1158], ["O", "4e", 0.1224, 0.6081, 0.3858], ["O", "4e", 0.3665, 0.5965, 0.8223], ["O", "4e", 0.3771, 0.0659, 0.1024]], "relaxed_in": "r²SCAN", "starting_structure": "a calculated one from the Materials Project"}, "values": {"band_gap_eV": 3.69, "gap_type": "indirect, but nearly direct", "least_direct_gap_eV": 3.7, "sizes_of_the_largest_moments_within_atomic_spheres_μB": {"Cu": 0.77}}, "ground_state": {"method": "r²SCAN", "program": "dft", "energy_above_hull_meV_per_atom": 4, "band_gap_eV": 1.5, "magnetic_order": "antiferromagnetic"}, "run_times": {"this_property": ["HSE06 single point with band energies (52 atoms, 8 k-points, bands at 5 k-points, spin-polarised): 4.6 min on 32 vCPUs (AMD EPYC)."]}}